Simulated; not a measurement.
{"formula": "Ag2CrO4", "space_group": "Pnma", "property": "an insulator's quasiparticle gap, as photoemission measures it", "method": {"name": "G₀W₀, starting from the crystal as relaxed in r²SCAN", "program": "dft", "settings": {"start": "PBE"}, "as_run": ["G₀W₀ from PBE, by the DFT code, on the structure that r²SCAN relaxed in the DFT code, with the screening's full dependence on frequency and without spin–orbit coupling or phonons."], "by_quantity": ["band gap, least direct gap: G₀W₀ from PBE"], "in_general": "One step of many-body perturbation theory corrects a starting functional's band edges for screened exchange and correlation. Excitons, phonons and spin–orbit coupling, which usually lower absorption edges, are left out. Started from r²SCAN it averaged 0.1 eV above 24 simple solids' measured gaps, and started from HSE06 0.3, scattering by 0.2. Those tests extrapolated the basis, where this calculation takes the DFT code's correction for it, and their errors needn't hold where compact d or f levels form a band edge. The DFT code calculates the quasiparticle levels. Our own scripts extrapolate them in k-points, apply the DFT code's correction for the incomplete basis, interpolate the corrections onto the crystal's denser bands, and for heavy atoms may estimate spin–orbit coupling from its effect in r²SCAN.", "caveats": ["One step of GW depends on its start. From PBE it usually leaves gaps too narrow, most with shallow filled d levels, or where it more than doubles PBE's gap."]}, "notes": ["G₀W₀ from PBE, by the DFT code, on the structure that r²SCAN relaxed in the DFT code, with the screening's full dependence on frequency and without spin–orbit coupling or phonons."], "caution": "Some of these results are doubtful; see the notes after them.", "values": {"band_gap_by_G₀W₀_from_PBE_in_eV": 2.52, "least_direct_gap_by_G₀W₀_from_PBE_in_eV": 2.56, "excess_of_the_least_direct_gap_over_the_band_gap_by_G₀W₀_from_PBE_in_eV": 0.04}, "structure": {"cell": {"a": 10.028, "b": 6.942, "c": 5.51}, "sites": [["Ag", "4a", 0, 0, 0], ["Ag", "4c", 0.1355, 0.25, 0.5086], ["Cr", "4c", 0.3176, 0.25, 0.0223], ["O", "4c", 0.1534, 0.25, 0.0782], ["O", "4c", 0.3496, 0.25, 0.729], ["O", "8d", 0.1152, 0.5566, 0.6482]], "relaxed_in": "r²SCAN", "starting_structure": "a measured one from the Crystallography Open Database"}, "notes_on_the_results": {"notes": ["Band gap by G₀W₀: 2.52 eV, indirect, from Γ to a point near k = (0, 0, 0.43). The least direct gap is 2.56 eV, at a point near k = (0, 0, 0.36). Other k-points, in another valley or along a flat band, lie so near an edge in energy that whether the gap is direct is too close to tell. Taken at face value, the valence band is 0.02 eV lower at a point near k = (0, 0, 0.24) than at Γ, and the conduction band is 0.04 eV higher at a point near k = (0, 0.3, 0.5) than at a point near k = (0, 0, 0.43). In r²SCAN the conduction-band bottom is at the zone-boundary point k = (0, 0.5, 0.5), where G₀W₀'s band is too near its own bottom to tell which is lower. Here k is in the reciprocal axes of the conventional cell.", "In PBE, G₀W₀'s two edge states lie 1.36 eV apart. With bare exact exchange in place of PBE's exchange and correlation they would lie 11.8 eV apart, so screening takes back 9.3 eV. The quasiparticles' weights Z are 0.68 at the top and 0.68 at the bottom.", "Convergence: 16 k-points, with the screening and the empty bands cut off at 100 eV, give an unconverged 2.63 eV between the final edge states. Extrapolating the mesh, from 8 and 16 points, changes that by −0.01 eV. The DFT code's own correction for the incomplete basis, taken from two further runs on that finer mesh, one without it and one with it and with the program's own choice of bands and screening cutoff, changes those states' separation by −0.10 eV. An edge lies between the mesh's points, where the correction is interpolated. The numerical error is about ±0.25 eV, mostly from the basis. That error's share from the basis isn't measured for this crystal, but is taken as 40% of the correction, and at least 0.25 eV.", "The compact d levels of Ag and Cr converge very slowly with the basis in GW, so where they form a band edge, the gap rests on the DFT code's correction for that basis, and may be off by a few tenths of an eV. But its accuracy isn't established for Cr, where the error may be larger. Spin–orbit coupling narrows r²SCAN's gap by 0.03 eV."], "on_the_method": {"caveats": ["The compact d levels of Ag and Cr converge very slowly with the basis in GW, so where they form a band edge, the gap rests on the DFT code's correction for that basis, and may be off by a few tenths of an eV. But its accuracy isn't established for Cr, where the error may be larger.", "An edge lies between the mesh's points, where the correction is interpolated. The numerical error is about ±0.25 eV, mostly from the basis. That error's share from the basis isn't measured for this crystal, but is taken as 40% of the correction, and at least 0.25 eV."], "uncertainty_of_the_calculation": {"band gap": "0.25 eV"}}}, "run_times": {"this_calculation": ["G₀W₀@PBE quasiparticle energies with their ground state (28 atoms, 8 k-points, 1,023 bands, 100 eV screening cutoff): 18 min on 4 vCPUs (Intel Xeon).", "G₀W₀@PBE quasiparticle energies with their ground state (28 atoms, 16 k-points, 1,023 bands, 100 eV screening cutoff): 22 min on 16 vCPUs (AMD EPYC).", "G₀W₀@PBE quasiparticle energies without the basis correction, with their ground state (28 atoms, 16 k-points, 1,023 bands, 100 eV screening cutoff): 56 s on 16 vCPUs (Intel Xeon).", "G₀W₀@PBE quasiparticle energies with the basis correction, with their ground state (28 atoms, 16 k-points, 688 bands, 101 eV screening cutoff): 54 s on 16 vCPUs (Intel Xeon).", "r²SCAN single point with band energies, 2 runs (28 atoms, 24 k-points, bands at 2 k-points): 12 to 24 s each on 4 vCPUs.", "r²SCAN+SOC single point with band energies (28 atoms, 24 k-points, with a search for the band edges over many further k-points): 33 s on 16 vCPUs (AMD EPYC).", "Together these used 7.8 vCPU-hours."]}}